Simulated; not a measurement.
{"formula": "Hg4BeSe5", "space_group": "I-4", "property": "point defect", "of": {"defect": "N on Se's site", "site": ["Se", "8g", 0.0843, 0.8201, 0.789]}, "method": {"name": "HSE06 supercell at one k-point, with the atoms held where r²SCAN+rVV10 left them after a search in PBEsol, and corrected for its size", "program": "VASP 6.6.1, with our DFT code for the band gap and the permittivities, and pydefect 0.10.1 for the correction"}, "notes": ["Charges from +1 to −1 were calculated, in a supercell of 50 atoms whose images lie 11.1 Å apart. There, at one mean-value k-point, away from Γ, VASP relaxed eleven defect structures with PBEsol, and then, with r²SCAN+rVV10, the best at each charge that the defect held. A relaxation stops, often at its first step in the second functional, once it is predicted to gain under 4 meV more in the first or 8 meV in the second, and that gain is counted. One that runs out of steps may have up to 50 meV left. The size correction (after Kumagai and Oba) uses a static permittivity of 18.8 to 20.0 by axis, from our DFT code's perturbation theory with r²SCAN. That functional gives this crystal a direct gap of only 0.16 eV, so the permittivity is a rough one, from a coarse k-mesh that avoids the points of high symmetry. Of two sites it is on the one that is lowest at a charge of −1, by 0.58 eV in PBEsol. Its other charges were started only there, and on another site its levels may differ.", "Only the nearest neighbours are listed, so longer bonds may be left out.", "The remaining notes are on the crystal's structure and ground state.", "With spin–orbit coupling a gap in r²SCAN+rVV10 is usually too narrow, so it needn't be nearer the real one than the gap without."], "caution": "The crystal's structure or ground state is in some doubt; see the notes after the results.", "structure": {"cell": {"a": 9.336, "c": 5.957}, "sites": [["Hg", "8g", 0.1011, 0.2874, 0.4983], ["Be", "2a", 0, 0, 0], ["Se", "2c", 0, 0.5, 0.25], ["Se", "8g", 0.0843, 0.8201, 0.789]], "relaxed_in": "r²SCAN+rVV10", "starting_structure": "a calculated one, made by putting other elements into a structure from the Materials Project or the Crystallography Open Database and relaxing it with the learned potential PET-OMat"}, "values": {"host_band_gap_eV": 0.62, "stable_charges": [1, -1], "transition_levels": [{"charges": "+1/-1", "above_valence_band_eV": 0.26, "below_conduction_band_eV": 0.36}]}, "ground_state": {"method": "r²SCAN+rVV10", "program": "our DFT code", "energy_above_hull_meV_per_atom": 35, "magnetic_order": "none"}, "notes_on_the_results": {"notes": ["VASP then ran HSE06 on three of the defect's structures and on the perfect cell, with the atoms held. Those are the states that were stable in r²SCAN or might become so, and the hybrid hasn't tested any other charge. The valence-band top is the perfect cell's highest level, moved by r²SCAN's step from its k-point to the true top, and the gap of 0.6 eV is HSE06's by our DFT code. Spin–orbit coupling is left out, and may narrow that gap by up to a few tenths of an eV.", "As the Fermi level rises through the gap, the defect's charge goes from +1 to −1. (+1/−1) lies 0.26 eV above the valence-band top and 0.36 eV below the conduction-band bottom. It takes more than one electron at once (negative U), and there the charge 0 lies 0.25 eV higher by a hydrogen-like estimate.", "Counting from the valence-band top, the study from r²SCAN+rVV10's energies, in the same gap, has (+1/−1) at 0.06 eV.", "At a charge of −1, it has 1 Be at 1.63 Å and 3 Hg at 2.21 Å, where Se had 1 Be at 2.24 Å and 3 Hg at 2.65 to 2.69 Å. At a charge of +1, it has 1 Be at 1.64 Å, 1 Se at 1.95 Å and 2 Hg at 2.26 to 2.30 Å, where Se had 1 Be at 2.24 Å and 3 Hg at 2.65 to 2.69 Å (of which 1 Hg is now 4.32 Å away), and lies 1.1 Å off the site, and one Se atom has moved 0.8 Å towards the defect's site.", "The remaining notes are on the crystal's structure and ground state.", "In r²SCAN+rVV10, a gap as narrow as this crystal's is often half the real one, or less."], "on_the_method": {"known_error": "Only two deep acceptors' levels were checked, which were 0.06 and 0.13 eV deeper than measured."}}, "run_times": {"this_property": ["Our DFT code, r²SCAN single point, 2 runs (10 atoms): 8 s (32 k-points) and 15 s (160 k-points) on 4 vCPUs (AMD EPYC).", "Our DFT code, r²SCAN single point with band energies (10 atoms, 96 k-points, bands at 91 k-points): 10 s on 16 vCPUs (AMD EPYC).", "Our DFT code, r²SCAN single point with band energies, 2 runs (10 atoms, 96 k-points, bands at 3 k-points): 10 s each on 4 vCPUs (AMD EPYC).", "Our DFT code, HSE06 single point (10 atoms, 81 k-points): 86 s on 16 vCPUs (Intel Xeon).", "Our DFT code, HSE06 single point with band energies (10 atoms, 81 k-points, bands at 3 k-points): 81 s on 16 vCPUs (AMD EPYC).", "Our DFT code, r²SCAN single point with band energies (10 atoms, 81 k-points, bands at 4 k-points): 15 s on 4 vCPUs (Intel Xeon 6975P-C).", "Our DFT code, r²SCAN DFPT permittivity and Born charges with their ground state (10 atoms, 45 k-points): 12 min on 4 vCPUs (Intel Xeon 6975P-C).", "Our DFT code, r²SCAN DFPT Γ-point phonons with their ground state (10 atoms, 45 k-points): 93 min on 4 vCPUs (AMD EPYC).", "pydefect, finite-size charge corrections, 12 runs: 1 to 4 s each on 4 vCPUs, summing to 26 s.", "Its runs, timed or not, include those on the perfect crystal, and the semilocal search for the defect's structures."]}}